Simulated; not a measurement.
{"formula": "CuNb13O33", "space_group": "C2/m", "property": "point defect", "of": {"defect": "O vacancy", "site": ["O", "4i", 0.1959, 0, 0.5267]}, "method": {"name": "r²SCAN supercell at one k-point, searched from several starting structures in PBEsol, relaxed in VASP, given its energies by single points in our DFT code, corrected for its size, and set against HSE06's band edges", "program": "VASP 6.6.1 for the supercells' structures, with our DFT code for their energies, our DFT code for the band edges and the permittivity, and pydefect 0.10.1 for the correction", "known_error": "Seven anion vacancies' levels were 0.6 eV from measured ones on average; formation energies were 0.5 eV off for Schottky and Frenkel pairs, nearly all in halides, and a like calculation of neutral oxygen vacancies was 0.8 eV off. All those tests but the oxygen vacancies' had VASP's energies for the supercells, and not our DFT code's. The cells weren't relaxed again in our DFT code, which would usually change the energies only slightly."}, "notes": ["The remaining notes are on the crystal's structure and ground state.", "r²SCAN binds monovalent Cu in oxides too weakly against divalent Cu and the metal, by about 0.1 eV for each Cu atom in our test against measurement. So it makes Cu₂O unstable against CuO and Cu, though the real one is stable.", "r²SCAN puts Cu's and Ag's filled d levels too high, so such a compound's gap is typically 0.8 to 1.5 eV too narrow, and can close."], "caution": "Some of these results are doubtful; see the notes after them.", "structure": {"cell": {"a": 22.619, "b": 3.811, "c": 15.502, "beta": 91.55}, "sites": [["Cu", "2a", 0, 0, 0], ["Nb", "2c", 0, 0, 0.5], ["Nb", "4i", 0.0694, 0, 0.7285], ["Nb", "4i", 0.088, 0, 0.1805], ["Nb", "4i", 0.1389, 0, 0.9665], ["Nb", "4i", 0.156, 0, 0.4082], ["Nb", "4i", 0.2242, 0, 0.6384], ["Nb", "4i", 0.2927, 0, 0.8726], ["O", "2d", 0, 0.5, 0.5], ["O", "4i", 0.0125, 0, 0.2116], ["O", "4i", 0.0345, 0, 0.6198], ["O", "4i", 0.0731, 0, 0.0486], ["O", "4i", 0.0825, 0, 0.4531], ["O", "4i", 0.102, 0, 0.8649], ["O", "4i", 0.129, 0, 0.2896], ["O", "4i", 0.1526, 0, 0.6931], ["O", "4i", 0.1821, 0, 0.113], ["O", "4i", 0.1959, 0, 0.5267], ["O", "4i", 0.2235, 0, 0.9307], ["O", "4i", 0.2512, 0, 0.3624], ["O", "4i", 0.2664, 0, 0.7637], ["O", "4i", 0.3201, 0, 0.5989], ["O", "4i", 0.3456, 0, 0.0028], ["O", "4i", 0.3884, 0, 0.8336], ["O", "4i", 0.4294, 0, 0.2536]], "relaxed_in": "r²SCAN", "starting_structure": "a measured one from the Crystallography Open Database"}, "values": {"host_band_gap_eV": 1.97, "stable_charges": [2, 1, 0], "further_charges_may_be_stable": true, "transition_levels": [{"charges": "+2/+1", "above_valence_band_eV": 1.97, "below_conduction_band_eV": 0.01, "kind": "shallow donor"}, {"charges": "+1/0", "above_valence_band_eV": 1.97, "below_conduction_band_eV": 0.0, "kind": "shallow donor"}], "formation_energy_with_fermi_level_at_valence_band_top_eV": {"+2": -0.96, "+1": 1.01, "0": 2.98}, "formation_energy_with_fermi_level_in_mid_gap_eV": 1.02, "growth_for_these_energies": {"favours_the_defect": "most", "chemical_potentials_from_elements_at_0_K_eV": {"O": -1.54}, "in_equilibrium_with": ["elemental Cu", "solid CuO from the Materials Project"]}}, "ground_state": {"method": "r²SCAN", "program": "our DFT code", "energy_above_hull_meV_per_atom": 3, "magnetic_order": "none"}, "notes_on_the_results": {"notes": ["By its imaginary polar vibration the perfect crystal would distort at 0 K, and these numbers are for the undistorted form.", "Charges from +2 to 0 were calculated, in a supercell of 141 atoms whose images lie 11.4 Å apart. There, at one mean-value k-point, away from Γ, VASP relaxed eight defect structures with PBEsol, and then, with r²SCAN, the best at each charge that the defect held. A relaxation stops, often at its first step in the second functional, once it is predicted to gain under 4 meV more in the first or 8 meV in the second, and that gain is counted. One that runs out of steps may have up to 50 meV left. The size correction (after Kumagai and Oba) uses a static permittivity taken as 42 to over 200 by axis. In our DFT code's perturbation theory with r²SCAN a polar vibration is imaginary, at 131i cm⁻¹, so the crystal has no static permittivity of its own, and that vibration is taken as real and very soft. Of three sites it is on the one that is lowest at a charge of +2, by 1.40 and 3.54 eV in PBEsol. Its other charges were started only there, and on another site its levels may differ. Of the 17 sites that O has, only three were calculated.", "Aligned by the mean electrostatic potential, HSE06's valence-band top lies 0.67 eV below r²SCAN's, and its conduction-band bottom 0.26 eV above r²SCAN's, whose gap is 1.04 eV with the supercell's settings. Unless it is said below, a deep level stays put while those edges move, so its depth changes by that edge's shift.", "The formation energies and levels are from single points in our DFT code with r²SCAN, at the same k-point, on the structures that VASP relaxed: the perfect cell's and the defect's at a charge of +2. The elements' energies are our DFT code's too, as the chemical potentials are. The structures, the spins, the orbitals that decide which states count and the band masses are VASP's. So are r²SCAN's own gap and band edges above.", "The level (+2/+1) is shallow: no deeper state of its electron was found by a search that began in PBEsol, and a hydrogen-like model with a calculated band mass of 0.83 free-electron masses binds it by under 0.01 eV. The level (+1/0) is shallow: no deeper state of its electron was found by a search that began in PBEsol, and a hydrogen-like model with a calculated band mass of 0.83 free-electron masses binds it by under 0.01 eV.", "At a charge of +2, its 2 nearest Nb (at first 1.83 to 2.02 Å away) move about 0.3 Å outwards.", "These energies put the crystal 3 meV per atom above its competing phases of other formulas, which is within the functional's error, so it is taken as level with them, which narrows the chemical potentials' range or fixes them.", "No run was made at a negative charge, since the search stops where PBEsol shows no level of the defect's own for more electrons, so such a state isn't ruled out.", "O₂ is taken as no richer than at 1000 K and 1 bar, and all else is at 0 K. With the Fermi level less than 0.48 eV above the valence-band top its energy is below zero, so it would form until it had pushed the Fermi level back."]}, "run_times": {"this_property": ["Our DFT code, r²SCAN single point (47 atoms, 20 k-points): 11 s on 16 vCPUs (AMD EPYC).", "Our DFT code, HSE06 single point with band energies (47 atoms, 20 k-points, bands at 3 k-points): 8.5 min on 32 vCPUs (Intel Xeon).", "Our DFT code, r²SCAN single point with band energies (47 atoms, 40 k-points, bands at 4 k-points): 11 s on 16 vCPUs (AMD EPYC).", "Our DFT code, r²SCAN DFPT Γ-point phonons, permittivity and Born charges with their ground state (47 atoms, 40 k-points, further k-points of its own for the field's response): 9.4 min on 16 vCPUs (AMD EPYC).", "pydefect, finite-size charge corrections, 7 runs: 3 to 6 s each on 4 vCPUs, summing to 26 s.", "Our DFT code, r²SCAN single point, 2 runs (1 k-point): 2.0 min (141 atoms) and 2.9 min (140 atoms, charged cell) on 4 vCPUs (Intel Xeon).", "Its runs, timed or not, include those on the perfect crystal, and any on an element, but not those behind its hull of competing phases."]}}